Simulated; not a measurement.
{"subject": "Segregation of Al in place of Si to the coincidence interface of C54 TiSi2(001) with Si-terminated 3C-SiC(111)", "series": ["Guests in place of Si at the coincidence interface of C54 TiSi2(001) with Si-terminated 3C-SiC(111), in which the guest changes", "Al in place of Si at the interfaces of TiSi2 (C54), in which the other material or the faces that meet changes"], "method": "Plane-wave PAW r²SCAN, at a cutoff of 390 eV, with no spin–orbit coupling, zero-point energy or entropy. The periodic cell has 119 sites and one guest for every 0.59 nm² of the interface, 8.2 Å from its images. Its size is fixed, and its second interface, whose atoms are held, is 14.9 Å away across the TiSi2. The learned potential PET-MAD proposed forms at the interface from 62 starts. r²SCAN relaxed 6 of those forms, mostly the likeliest to be lowest. The perfect crystal, in a cell of 96 sites, was searched likewise. Throughout, the perfect crystal included, the guest replaces one Si atom. It may prefer another sort of site, which isn't compared here. A guest beside a vacancy wasn't tried, and a large one may lie lower there. Nor was it tried on the sites of the SiC or inside that, where it may lie lower. Relaxations ran to 0.015 eV/Å, looser than the program's default, on 6 k-points with a Gaussian smearing of 0.25 eV. Each energy is a single point on 39 k-points, at a smearing of 0.15 eV, with a search for lower electronic states, extrapolated to no smearing. In those the program solves a few k-points and interpolates to the rest, which isn't its default, and the search's trials take a coarser mesh. The other cells' meshes are about as dense. The other methods are such single points on r²SCAN's lowest structures, scaled to their own volume of TiSi2: PBEsol (390 eV, lengths × 0.996) and RPBE (390 eV, lengths × 1.0114). Neighbours are an element's atoms up to 1.25 times as far as its nearest. A segregation energy is a form's energy less that of the guest's lowest form in the perfect crystal, so a negative one means that the interface binds it. Whether the guest would dissolve or precipitate isn't tested.", "known_errors": "In our tests on 6 cases at interfaces, twice the area moved the lowest segregation energy by 0.04 eV on average (8% of the mean size, and at most 0.11 eV), and the change in the work of separation by 0.07 eV on average (8% of the mean size, and at most 0.18 eV). Harder searches on other potentials found a form over 0.05 eV lower, in the bulk or at the interface, in none of 20 random cases, and on the faces in 4 of 20. None of those tests had a compound wire or SiO2. ", "lab_check": "Too few measurements could be compared to pass or fail our segregation energies at interfaces. Against the only one, a loosely measured enthalpy at Al's interface with Al₂O₃, r²SCAN bound the guest too weakly, by 57% of the measured size.", "clean_interface": {"method": "r²SCAN", "surface_cells_of_wire_and_partner": [3, 7], "angle_between_their_shortest_lattice_vectors_deg": 10.7, "wire_strain_percent": 0, "partner_principal_strains_percent": [1.6, 1.0], "wire_thickness_A": 14.9, "partner_thickness_A": 10.3, "wire_atoms_in_a_full_layer": 9, "wire_atoms_added_at_the_interface": 0, "wires_outer_layers": [{"atoms": 9, "spacing_from_the_partners_first_layer_A": 2.26}], "pairs_across_the_interface": {"Si-C": {"shortest_A": 3.11}, "Si-Si": {"shortest_A": 2.36, "within_2.66_A": {"pairs_per_nm2": 10.2, "mean_A": 2.51}}, "Ti-C": {"shortest_A": 2.49, "within_2.83_A": {"pairs_per_nm2": 3.4, "mean_A": 2.57}}, "Ti-Si": {"shortest_A": 2.61, "within_3.25_A": {"pairs_per_nm2": 15.3, "mean_A": 2.81}}}, "work_of_separation_J_m2": 2.83, "parted_face": "The faces keep the interface's own arrangement or number of atoms, so they aren't both perfect.", "work_of_adhesion_against_a_perfect_face_J_m2": 2.8, "work_of_parting_one_layer_within_the_wire_J_m2": 2.85, "found_by": "learned potentials' searches over translations and the number of the wire's formula units, with the lowest forms relaxed in r²SCAN. The orientation and termination were chosen, and the interface was kept sharp.", "antisites": "The clean interface already has Ti on a site of the crystal's Si (0.8 Å from the plane) and Si on a site of the crystal's Ti (1.4 Å from the plane). Sites here are named by their atoms in the clean cell. So a guest or vacancy in such an atom's place is really on the other sublattice, and its binding includes that antisite's removal, while the other element in its place restores the crystal's order."}, "in_the_perfect_crystal": [{"form": "in place of Si", "r²SCAN": {"site_without_the_guest": {"neighbours": "5 Si at a mean 2.66 Å and 5 Ti at a mean 2.67 Å", "Voronoi_volume_A3": 13.9}, "guest_to_neighbours_A": {"Si": [2.55, 2.55, 2.71, 2.73, 2.74, 3.14, 3.14, 3.16, 3.17], "Ti": [2.6, 2.61, 2.79, 2.79, 2.81]}, "guest_Voronoi_volume_A3": 14.2, "largest_move_of_the_host_A": 0.07, "guest_Bader_charge_e": 0.98, "guest_Hirshfeld_moment_muB": 0.0}, "PBEsol": {"guest_Hirshfeld_moment_muB": 0.0}, "RPBE": {"guest_Hirshfeld_moment_muB": 0.0}}], "at_the_interface": [{"form": "in place of Si, 1.4 Å from the plane (the roomiest site)", "such_places_per_nm2": 1.7, "r²SCAN": {"site_without_the_guest": {"neighbours": "6 Si at a mean 2.65 Å, 2 Ti at a mean 2.67 Å and 3 C at a mean 3.68 Å", "Voronoi_volume_A3": 15.4}, "guest_to_neighbours_A": {"Si": [2.5, 2.54, 2.56, 2.63, 2.76, 2.84, 3.12], "Ti": [2.76, 2.77], "C": [3.26, 3.69, 3.93]}, "guest_Voronoi_volume_A3": 15.7, "largest_move_of_the_host_A": 0.09, "guest_Bader_charge_e": 1.54, "guest_Hirshfeld_moment_muB": 0.0, "segregation_energy_eV": -0.84}, "PBEsol": {"guest_Hirshfeld_moment_muB": 0.0}, "RPBE": {"guest_Hirshfeld_moment_muB": 0.0}}, {"form": "in place of Si, 3.3 Å from the plane", "such_places_per_nm2": 1.7, "r²SCAN": {"site_without_the_guest": {"neighbours": "6 Si at a mean 2.73 Å and 5 Ti at a mean 2.70 Å", "Voronoi_volume_A3": 14.2}, "guest_to_neighbours_A": {"Si": [2.56, 2.6, 2.68, 2.72, 2.86, 2.88, 3.12, 3.16], "Ti": [2.64, 2.76, 2.77, 2.79, 2.86]}, "guest_Voronoi_volume_A3": 14.6, "largest_move_of_the_host_A": 0.14, "guest_Bader_charge_e": 1.01, "guest_Hirshfeld_moment_muB": 0.0, "segregation_energy_eV": -0.48}}, {"form": "in place of Si, 3.2 Å from the plane", "such_places_per_nm2": 1.7, "r²SCAN": {"site_without_the_guest": {"neighbours": "6 Si at a mean 2.68 Å and 5 Ti at a mean 2.76 Å", "Voronoi_volume_A3": 14.2}, "guest_to_neighbours_A": {"Si": [2.5, 2.59, 2.61, 2.62, 2.82, 2.89], "Ti": [2.67, 2.75, 2.79, 2.88, 2.94]}, "guest_Voronoi_volume_A3": 14.5, "largest_move_of_the_host_A": 0.07, "guest_Bader_charge_e": 1.21, "guest_Hirshfeld_moment_muB": 0.0, "segregation_energy_eV": -0.47}}, {"form": "in place of Si, 1.2 Å from the plane", "such_places_per_nm2": 1.7, "r²SCAN": {"site_without_the_guest": {"neighbours": "3 Ti at a mean 2.61 Å, 7 Si at a mean 2.77 Å and 3 C at a mean 3.50 Å", "Voronoi_volume_A3": 14.8}, "guest_to_neighbours_A": {"Si": [2.54, 2.58, 2.59, 2.68, 2.84, 3.05, 3.08, 3.16], "Ti": [2.63, 2.73, 2.8], "C": [3.15, 3.6, 3.84]}, "guest_Voronoi_volume_A3": 15.3, "largest_move_of_the_host_A": 0.18, "guest_Bader_charge_e": 1.26, "guest_Hirshfeld_moment_muB": 0.0, "segregation_energy_eV": -0.39}}, {"form": "in place of Si, 3.4 Å from the plane (the tightest site)", "such_places_per_nm2": 1.7, "r²SCAN": {"site_without_the_guest": {"neighbours": "7 Si at a mean 2.67 Å and 4 Ti at a mean 2.69 Å", "Voronoi_volume_A3": 13.6}, "guest_to_neighbours_A": {"Si": [2.53, 2.54, 2.57, 2.65, 2.7, 2.73, 3.12], "Ti": [2.61, 2.78, 2.82, 2.87]}, "guest_Voronoi_volume_A3": 14.3, "largest_move_of_the_host_A": 0.33, "guest_Bader_charge_e": 1.33, "guest_Hirshfeld_moment_muB": 0.0, "segregation_energy_eV": -0.33}}, {"form": "in place of Si, 1.2 Å from the plane", "such_places_per_nm2": 1.7, "r²SCAN": {"site_without_the_guest": {"neighbours": "5 Si at a mean 2.68 Å, 4 Ti at a mean 2.62 Å and 2 C at a mean 3.43 Å", "Voronoi_volume_A3": 14.5}, "guest_to_neighbours_A": {"Si": [2.48, 2.58, 2.67, 2.8, 2.88, 2.91, 3.04], "Ti": [2.59, 2.72, 2.75, 2.77], "C": [3.06, 3.77]}, "guest_Voronoi_volume_A3": 14.9, "largest_move_of_the_host_A": 0.15, "guest_Bader_charge_e": 0.97, "guest_Hirshfeld_moment_muB": 0.0, "segregation_energy_eV": -0.16}}], "lowest_form": {"segregation_energy_eV": {"r²SCAN": -0.84, "PBEsol": -0.85, "RPBE": -0.8}, "agreement": "The methods agree on the sign. In r²SCAN, PBEsol and RPBE the interface binds the guest. They span 0.05 eV, or 6% of the largest."}, "cohesion": {"method": "The cell is parted between its two materials by 13 Å of vacuum, with a dipole correction, and relaxed. The change in the work of separation is the guest's energy on the faces less that in its lowest form at the interface (Rice and Wang's measure), so a positive one strengthens it and a negative one embrittles it. This is ideal brittle parting, with no plasticity, and it matters only as far as the guest gathers there. r²SCAN relaxed 7 of the potential's forms on the faces. The two materials stay joined at the cell's second interface.", "lab_check": "This sort missed its lab check, of the sign of a guest's effect on adhesion. With the guest in the lowest form that counted on either face, r²SCAN (in some cases r²SCAN+rVV10) had the right sign in 12 of 13 cases where it lowers a measured adhesion, and in 6 of 11 where it raises one (3 of 11 before we found values on oxides' faces unsound, and stopped counting them). With the guest kept on the wire's face those were 9 of 13 and 9 of 11. Most of the measurements are loose, and a bare face can be far more reactive than a real one.", "doubts": ["Some of these results are doubtful; see the notes after them."], "with_the_guest_on_the_face_of_the_wire": {"form": "in place of Si, 0.4 Å beneath the outermost plane of the face of TiSi2, though open to the vacuum", "r²SCAN": {"site_without_the_guest": {"neighbours": "4 Si at a mean 2.67 Å and 3 Ti at a mean 2.58 Å"}, "guest_off_that_site_A": 0.41, "guest_to_neighbours_A": {"Si": [2.51, 2.68, 2.71, 2.77], "Ti": [2.68, 2.72, 2.92]}, "largest_move_of_the_host_A": 0.2, "guest_Bader_charge_e": 0.98, "guest_Hirshfeld_moment_muB": 0.0, "change_in_work_function_eV": -0.11, "segregation_energy_eV": -0.53}, "PBEsol": {"guest_Hirshfeld_moment_muB": 0.0}, "RPBE": {"guest_Hirshfeld_moment_muB": 0.0}, "change_in_work_of_separation_eV_per_guest": {"r²SCAN": 0.31, "PBEsol": 0.27, "RPBE": 0.34}}, "with_the_guest_on_the_face_of_the_other_material": {"form": "1.7 Å beyond the outermost plane of the face of SiC, with one Si site left empty on the other face", "r²SCAN": {"site_without_the_guest": {"neighbours": "5 Si at a mean 2.66 Å and 2 Ti at a mean 2.60 Å"}, "guest_to_neighbours_A": {"C": [2.38], "Si": [2.44, 2.44, 2.45]}, "largest_move_of_the_host_A": 0.29, "guest_Bader_charge_e": 1.32, "guest_Hirshfeld_moment_muB": 0.04, "change_in_work_function_eV": -0.68}, "PBEsol": {"guest_Hirshfeld_moment_muB": 0.06}, "RPBE": {"guest_Hirshfeld_moment_muB": 0.05}}, "notes_on_the_results": {"doubts": ["In r²SCAN, PBEsol and RPBE, on the faces, the cell without the guest is magnetic, and the guest can change its moments."]}}, "structure": {"about": "The lowest form at the interface, relaxed in r²SCAN, in Å, from the guest outwards. The interface is normal to z.", "cell": [[7.115, 4.132, 0.0], [-7.158, 4.132, 0.0], [-0.29, -1.287, 25.18]], "atoms": "Al 0.00 0.00 0.00; Si -0.32 1.31 -2.11; Si -0.56 -1.59 -1.90; Si -0.53 -0.60 2.44; Si -0.46 2.59 0.10; Ti 1.97 -0.18 -1.92; Si 2.20 -1.67 0.19; Ti -2.32 -1.43 0.48; Si 2.46 1.42 0.14; Si -0.35 -3.10 0.20; Si -2.95 1.12 0.08; C -0.23 1.18 3.03; Si 1.50 1.72 2.39; Ti -2.80 -0.19 -2.05; C 0.79 -1.78 3.14; Si 2.48 -1.21 2.49; Si 1.90 2.57 -1.93; Si -1.59 2.39 2.40; C -2.27 -1.23 2.97; Si 0.74 0.46 -4.14; C 2.80 0.56 3.14; Si -2.82 2.52 -2.04; Si 0.42 -3.51 2.49; Si -3.59 0.05 2.42; Ti 4.41 -0.28 0.10; Ti -0.42 3.96 -2.02; Si -1.56 -0.85 -4.14; Ti 0.76 -2.25 -4.07; Ti -1.62 1.88 -4.16; C -3.28 1.78 3.10; Si 4.34 1.27 -1.90; Si -0.23 1.17 4.95; Si 4.50 1.05 2.46; Ti -5.24 -0.20 0.29; Si 3.17 -0.85 -4.11; Si 0.78 3.27 -4.14; Si 0.79 -1.78 5.00; Ti 3.14 1.89 -4.10; Si -2.27 -1.20 4.92; Si -5.11 1.17 -1.98; C 1.12 -0.01 5.61; Si 2.81 0.57 5.00; Si -4.02 0.49 -4.14; C -1.93 0.57 5.56; C -5.32 -0.59 2.98; C -0.91 -2.37 5.59; Si -3.29 1.76 4.98; C 0.10 2.94 5.57; Si 0.80 -0.87 -6.24; Si -1.65 0.48 -6.26; Ti 0.74 1.88 -6.27; C 2.16 -2.97 5.58; C 5.90 -0.02 3.15; Ti -1.60 -2.26 -6.26; Si 5.45 0.50 -4.11; Si 3.11 0.49 -6.24; C 4.18 -0.60 5.61; C -3.96 -1.77 5.56; Si -1.59 3.30 -6.26; Si -5.33 -0.60 4.92; Si -3.98 -0.87 -6.24; Si 1.13 0.00 7.49; Ti -4.00 1.89 -6.25; Si 5.88 -0.02 5.00; Si -1.94 0.57 7.46; Si -0.91 -2.36 7.47; Si 0.09 2.93 7.46; C -0.57 -0.59 8.09; Si 2.17 -2.97 7.47; Ti -0.43 -0.19 -8.37; C 1.45 1.78 8.08; C -1.62 2.34 8.07; C 2.48 -1.21 8.11; Si 4.18 -0.60 7.49; Si -3.96 -1.77 7.47; Si 1.96 1.17 -8.37; Si 1.90 -1.58 -8.37; Si -0.49 2.56 -8.43; C 0.46 -3.55 8.08; C -3.62 -0.02 8.11; Si -2.76 1.19 -8.37; Si -0.38 -2.94 -8.42; Si -6.42 0.49 -6.23; Si -2.83 -1.55 -8.36; C -2.59 -2.95 8.08; Ti 4.33 -0.22 -8.38; Ti -5.20 -0.16 -8.36; Si -0.56 -0.59 9.97; Si 1.48 1.76 9.98; Si -1.60 2.36 9.95; Si 2.49 -1.17 10.02; Si 0.46 -3.54 9.94; Si -0.41 1.20 -10.51; Si -0.48 -1.58 -10.49; C -0.26 1.22 10.58; Si -3.63 -0.02 10.02; Si -2.61 -2.97 9.98; Ti 2.02 -0.22 -10.54; C 0.77 -1.77 10.65; Si 1.86 2.52 -10.39; C 2.82 0.59 10.51; Ti -2.90 -0.17 -10.55; C -2.23 -1.20 10.65; Si -2.85 2.45 -10.54; C -3.30 1.73 10.65; Si 4.36 1.24 -10.39; Ti -0.47 3.94 -10.66; Si -5.17 1.28 -10.53; C -5.32 -0.57 10.65; C 5.89 -0.04 10.57; Ti -1.88 0.50 12.38; Si 0.40 1.47 12.47; Si 0.51 -0.96 12.54; Si -1.94 -2.00 12.55; Ti 0.41 -3.48 12.48; Ti 3.11 1.87 -12.49; Si 3.45 -1.88 12.56; Si -4.88 -1.07 12.55; Si 5.24 -0.27 12.44"}, "run_times": ["relaxations with the learned potential PET-MAD, which propose the guest's sites, 3 runs (96 to 119 atoms): 78 to 196 s each on 16 vCPUs (AMD EPYC, Intel Xeon).", "r²SCAN relaxation, 22 runs (96 to 119 atoms): 55 to 1,170 s each on 8 vCPUs (AMD EPYC, Intel Xeon).", "r²SCAN single point, with a search for lower electronic states, in the DFT code, 9 runs (96 to 119 atoms): 376 to 1,019 s each on 8 vCPUs (AMD EPYC, Intel Xeon).", "PBEsol stresses of the perfect crystal, for its lattice, in the DFT code (6 atoms): 76 s on 16 vCPUs (AMD EPYC).", "PBEsol single point, with a search for lower electronic states, in the DFT code, 4 runs (96 to 119 atoms): 195 to 582 s each on 8 vCPUs (AMD EPYC, Intel Xeon).", "RPBE stresses of the perfect crystal, for its lattice, in the DFT code (6 atoms): 59 s on 16 vCPUs (AMD EPYC).", "RPBE single point, with a search for lower electronic states, in the DFT code, 4 runs (96 to 119 atoms): 126 to 334 s each on 8 vCPUs (AMD EPYC, Intel Xeon).", "r²SCAN single point, with a search for lower electronic states, in the DFT code, 2 runs (119 atoms): 45 to 60 s each on one H200.", "r²SCAN single point, with a search for lower electronic states, in the DFT code, 3 runs (119 atoms): 40 to 48 s each on one H100.", "PBEsol single point, with a search for lower electronic states, in the DFT code, 2 runs (119 atoms): 31 to 32 s each on one H100.", "PBEsol single point, with a search for lower electronic states, in the DFT code (119 atoms): 30 s on one H200.", "RPBE single point, with a search for lower electronic states, in the DFT code, 2 runs (119 atoms): 38 to 40 s each on one H100.", "RPBE single point, with a search for lower electronic states, in the DFT code (119 atoms): 33 s on one H200."]}